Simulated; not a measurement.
{"defect": "Al in place of Ta", "place": "2.1 Å from the electrode's outer plane at interface 1", "stack": "amorphous SiO₂ between TaN(001) electrodes with 4.0 more O per nm²", "series": ["The electrode's outermost Ta site at interface 1, in a stack of amorphous SiO₂ between TaN(001) electrodes with 4.0 more O per nm², by what takes it", "Al in place of Ta, in a stack of amorphous SiO₂ between TaN(001) electrodes with 4.0 more O per nm², by its depth"], "model": "The clean cell has 281 atoms and an area of 126 Å², with sides of 11.2 and 11.2 Å. It repeats the electrode and the oxide with no vacuum, so it's a shorted capacitor with two interfaces, whose outer planes of metal are 19.9 Å apart. The electrode is 5 atomic planes of stoichiometric rock-salt TaN(001). It has r²SCAN's lattice. The oxide has 5 O atoms beyond its formula for each interface. The learned potential PET-MAD melted the oxide and cooled it over 19 ps to its bulk's density, with springs that kept the electrode whole, the silica fully bonded and the layers from mixing. r²SCAN took the lowest of 3 such stacks, tried 28 local disturbances on it (none of the last round lowered it by over 0.06 eV), and relaxed its atoms and period. It is one model, and a real interface has many structures. A barrier comes from a straight line through the oxide's inner potentials, extended towards the metal, though in a glass they can bend. ", "method": "Plane-wave PAW DFT, with waves that fade out about a cutoff of 510 eV and end at 561, a shifted 2×2×1 k-mesh and 0.2 eV of Gaussian smearing, extrapolated to none. The meta-GGA r²SCAN relaxed all the atoms. The screened hybrid HSE06, the meta-GGA LAK and the GGA PBEsol are single points on its structures. Each functional's last run had a search for lower electronic states, and a free spin unless a note says otherwise. A hybrid gives the oxide the widest gap of these, and is the least suited to the metal. The learned potential PET-MAD relaxed 25 starts at this site. r²SCAN relaxed 3 of the resulting forms. Before r²SCAN's lowest form was chosen, another learned potential relaxed 64 distortions of the best so far, and r²SCAN relaxed 2 of the new forms that it gave. The lattice is the clean stack's. Every formation energy includes r²SCAN's step to a 4×4×1 mesh, which is +0.03 eV. The oxide's band edges are its bulk's in the same functional, lined up by the potential at its inner atoms. A glass's lie in the tails of its bands. The cell is neutral, so any charge on the defect comes from the electrodes, whose Fermi level sets it. Every value is for this cell's 8.0 × 10¹³ defects per cm², with no correction to a lone defect. Inside the oxide that density favours smaller charges, lowers a positive defect's levels and raises a negative one's. No value has vibrations or temperature.", "known_errors": "Against 10 measured barriers for electrons, in stacks with stoichiometric interfaces, HSE06 was 1.34 eV off on average (42% of their size), mostly too low. That failed our check, as it did no better between like cases than predicting no change. Against 8 measured barriers for electrons, in stacks with oxidised interfaces, HSE06 was 0.80 eV off on average (25% of their size), mostly too low. That failed our check, as it did no better between like cases than predicting no change. A defect's shift of the barrier had the measured sign in 9 of 9 cases in HSE06, as a median over sites, though 7 of those medians were under 0.1 eV. No formation energy or size of a shift was checked. Where this model's barriers differ from a real gate's, a defect inside the oxide can take another charge there, and its energy differs by about its charge times that. In r²SCAN, doubling the cell's area (at one k-point) lowered the formation energies of charged defects inside the oxide by 0.07 to 0.21 eV in HfO₂ (four cases, averaging 3.5% of their mean size) and by 0.4 to 0.5 eV in SiO₂ (three, 23%). It moved two in amorphous Al₂O₃ by −0.1 and +0.7 eV, the second of which had rebuilt the small cell's glass, and two at an interface by up to 0.06 eV. A harder search, from other random starts, agreed within 0.02 eV in 22 of 23 sampled cases, and lowered one O vacancy in a glass by 1.4 eV (23%). Both used only PET-MAD. Further starts from another learned potential lowered 5 of 50 cases by over 0.1 eV, by a median of 0.4 eV (19%) and up to 4.8, and the method says whether this case had those. No search annealed, so a lower form can still be missed, above all in a glass.", "notes": ["In r²SCAN Si271 has left its site, 3.4 Å from the electrode's outer plane at interface 1, in the amorphous SiO₂, for a place 2.6 Å away and 5.0 Å from the electrode's outer plane at interface 1, in the amorphous SiO₂. O240 and O274 also moved by over 1.7 Å. So the values are of the defect together with that rearrangement.", "The barrier's shift is this form's, and not the defect's in general."], "conventions": "A formation energy exchanges atoms with fcc Al and bcc Ta. A solid element has its r²SCAN structure and no spin, and a hybrid's energy for a metal is a doubtful zero. Edges and peaks count from the Fermi level, and the near atoms' places from the defect, with z rising through the oxide from interface 1 to 2. The barrier runs from the Fermi level to the oxide's conduction edge. The bands' shift fades towards a far electrode because the two are shorted. The barrier's shift follows that of the bands back to the nearer interface, and a positive one raises the electrode's effective work function. A peak is one in the density of Kohn–Sham states on the oxide's atoms near the defect, between −5 and +2.8 eV, and isn't a charge transition level. An orbital of both spins that lay wholly on those atoms would count as two states.", "the_site_in_the_clean_stack_in_r²SCAN": [{"atom": "Ta110", "bonds_angstrom": ["O 1.89", "N 2.17", "N 2.20", "N 2.21", "N 2.23", "N 2.29"], "bader_charge": 2.28}], "electron_barrier_of_the_clean_interface_eV": {"HSE06": 3.34, "LAK": 2.73, "r²SCAN": 3.01, "PBEsol": 2.63}, "agreement_of_the_functionals": {"formation_energy": "the same sign in all, with a spread of 1.00 eV, or 88% of its mean size", "shift_of_the_barrier": "the same sign in all, with a spread of 0.08 eV, or 6% of its mean size"}, "relaxed_structure": {"r²SCAN": {"bonds_angstrom": {"Al282": {"O218": 1.75, "O240": 1.75, "O134": 1.85, "N105": 1.93}}, "new_bonds_between_host_atoms_angstrom": {"Ta123–O134": 2.37, "Ta124–O143": 2.58, "O201–Si271": 1.71}, "broken_bonds_angstrom": {"Ta123–O240": 4.21, "O134–Si271": 3.52}, "largest_move_of_a_host_atom_angstrom": {"within 5 Å": 2.6, "beyond": 1.1}, "near_atoms_angstrom": {"Al282": [0.0, 0.0, 0.0], "O218": [-1.47, -0.8, 0.53], "O240": [1.08, -0.13, 1.37], "O134": [-0.56, 1.76, 0.15], "N105": [0.78, -0.06, -1.77], "O276": [1.03, -2.62, -0.18], "Ta123": [0.06, 1.99, -2.12], "Si271": [0.61, -0.15, 2.87], "Si253": [-1.62, -1.65, 1.87], "Si249": [-1.8, 2.43, 0.99], "O274": [-0.83, -0.87, 3.09], "N120": [-1.93, 1.68, -2.13], "O273": [3.41, 0.23, -0.13], "Ta109": [1.23, -2.35, -2.17], "O217": [-0.77, -3.02, 1.76], "Ta130": [3.09, 0.39, -2.04], "Si267": [0.36, -3.64, 0.81]}}}, "other_minima_without_the_electronic_search": {"r²SCAN": [{"eV_higher": 0.06, "bonded_to": "three O and one N"}, {"eV_higher": 0.89, "bonded_to": "two N and two O"}, {"eV_higher": 1.08, "bonded_to": "three N and one O"}]}, "electrons": {"HSE06": {"oxide_edges_nearest_the_defect_in_the_clean_stack_eV": {"valence": -4.13, "conduction": 3.34}, "those_edges_as_the_layer_of_defects_shifts_them_eV": {"valence": -4.55, "conduction": 2.93}, "peaks_that_it_adds_in_that_gap": "none found", "bader_charges": {"Al282": 2.56, "O218": -1.67, "O240": -1.66, "O134": -1.64, "N105": -1.95}, "their_changes_from_the_clean_stack": {"O218": -0.2, "O240": -0.18, "O134": 0.04, "N105": -0.18}, "spin_on_the_near_atoms_muB": 0.0, "shift_of_the_oxide's_bands_eV_by_distance_from_that_interface": {"4 Å": -0.43, "7 Å": -0.78, "10 Å": -0.68, "13 Å": -0.52, "16 Å": -0.19}}, "LAK": {"oxide_edges_nearest_the_defect_in_the_clean_stack_eV": {"valence": -3.49, "conduction": 2.73}, "those_edges_as_the_layer_of_defects_shifts_them_eV": {"valence": -3.9, "conduction": 2.32}, "peaks_that_it_adds_in_that_gap": "none found", "bader_charges": {"Al282": 2.58, "O218": -1.7, "O240": -1.68, "O134": -1.66, "N105": -2.0}, "their_changes_from_the_clean_stack": {"O218": -0.2, "O240": -0.18, "O134": 0.04, "N105": -0.16}, "spin_on_the_near_atoms_muB": 0.0, "shift_of_the_oxide's_bands_eV_by_distance_from_that_interface": {"4 Å": -0.43, "7 Å": -0.77, "10 Å": -0.67, "13 Å": -0.51, "16 Å": -0.18}}, "r²SCAN": {"oxide_edges_nearest_the_defect_in_the_clean_stack_eV": {"valence": -3.36, "conduction": 3.01}, "those_edges_as_the_layer_of_defects_shifts_them_eV": {"valence": -3.76, "conduction": 2.61}, "peaks_that_it_adds_in_that_gap": "none found", "bader_charges": {"Al282": 2.57, "O218": -1.68, "O240": -1.67, "O134": -1.64, "N105": -1.94}, "their_changes_from_the_clean_stack": {"O218": -0.22, "O240": -0.19, "O134": 0.04, "N105": -0.18}, "spin_on_the_near_atoms_muB": 0.0, "shift_of_the_oxide's_bands_eV_by_distance_from_that_interface": {"4 Å": -0.42, "7 Å": -0.76, "10 Å": -0.67, "13 Å": -0.51, "16 Å": -0.18}}, "PBEsol": {"oxide_edges_nearest_the_defect_in_the_clean_stack_eV": {"valence": -3.0, "conduction": 2.63}, "those_edges_as_the_layer_of_defects_shifts_them_eV": {"valence": -3.37, "conduction": 2.26}, "peaks_that_it_adds_in_that_gap": "none found", "bader_charges": {"Al282": 2.51, "O218": -1.63, "O240": -1.62, "O134": -1.59, "N105": -1.85}, "their_changes_from_the_clean_stack": {"O218": -0.22, "O240": -0.2, "O134": 0.05, "N105": -0.19}, "spin_on_the_near_atoms_muB": 0.0, "shift_of_the_oxide's_bands_eV_by_distance_from_that_interface": {"4 Å": -0.4, "7 Å": -0.72, "10 Å": -0.63, "13 Å": -0.48, "16 Å": -0.17}}}, "run_times": ["search of the defect's forms with the learned potential PET-MAD (281 atoms): 512 s on 16 vCPUs (AMD EPYC).", "relaxation with r²SCAN, 7 runs (281 atoms): 135 to 1,398 s each on 16 vCPUs (AMD EPYC, AMD EPYC 9755, Intel Xeon).", "single point with r²SCAN, 4 runs (281 atoms): 427 to 1,935 s each on 32 vCPUs (AMD EPYC, AMD EPYC 9755).", "relaxations with a learned potential, and not DFT (281 atoms): 17 s on one shared H100.", "single point with HSE06 (281 atoms): 192 s on one H200.", "run in the DFT code that needed a larger machine (281 atoms): 4,165 s on 60 vCPUs (Intel Xeon).", "single point with HSE06 (281 atoms): 222 s on one H100.", "single point with LAK, 2 runs (281 atoms): 858 to 2,076 s each on 32 vCPUs (AMD EPYC, Intel Xeon).", "single point with PBEsol, 2 runs (281 atoms): 390 to 739 s each on 32 vCPUs (AMD EPYC, Intel Xeon)."]}